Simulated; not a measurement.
{"formula": "C14H8Cl2CuO4", "space_group": "P2_1/c", "property": "magnetic ground state among collinear orders", "method": {"name": "r²SCAN+rVV10", "program": "dft", "known_error": "On insulators without a U in our tests, it told rightly whether a magnet has a net moment or is an antiferromagnet in 124 of 135, missed measured ordered moments by 0.4 μB on average, and gave an order to 9 of 22 that really have none. Its competing phases and elements may have used any of our builds. Put on one zero, their energies agreed within 0.13 meV per atom in nine of ten, but about one magnetic run in fifty ended in another state."}, "notes": ["The moments are spins alone, and a site's is that within a sphere whose radius is about 0.4 of its atom's shortest bond.", "A label such as O1 counts that element's sites, in the structure's order.", "r²SCAN binds monovalent Cu in oxides too weakly against divalent Cu and the metal, by about 0.1 eV for each Cu atom in our test against measurement. So it makes Cu₂O unstable against CuO and Cu, though the real one is stable. r²SCAN binds monovalent Cu in halides too weakly against divalent Cu and the metal, by 0.3 to 0.5 eV for each Cu atom in our tests against measurement. So it makes the real CuCl, CuBr and CuI unstable, and halides with less Cu too stable.", "Without a U, the gap in r²SCAN+rVV10 of a compound with moments on an open d shell can be several times too narrow."], "caution": "Some of these results are doubtful; see the notes after them.", "values": {"magnetic_order": "antiferromagnetic", "kind_of_order_is_decided_in_this_method": true, "net_moment_μB_per_formula_unit": 0.0, "site_moments_μB": {"Cu": [0.65, -0.65], "O1": [0.06, -0.06], "O2": [0.06, -0.06]}, "list_of_orders": [{"order": "the ground state's order (spins opposed in none of the Cu–Cu pairs at 3.75 Å, all at 6.42 Å and none at 13.70 Å)", "energy_meV_per_magnetic_atom": -1.4}, {"order": "spins opposed in none of the Cu–Cu pairs at 3.75 Å, all at 6.42 Å and all at 13.70 Å", "energy_meV_per_magnetic_atom": -1.4}, {"order": "spins opposed in all of the Cu–Cu pairs at 3.75 Å, half at 6.42 Å and none at 13.70 Å", "energy_meV_per_magnetic_atom": -0.8}, {"order": "spins opposed in all of the Cu–Cu pairs at 3.75 Å, half at 6.42 Å and all at 13.70 Å", "energy_meV_per_magnetic_atom": -0.8}, {"order": "parallel spins", "energy_meV_per_magnetic_atom": 0}]}, "structure": {"cell": {"a": 13.704, "b": 3.746, "c": 12.273, "beta": 103.59}, "sites": [["Cu", "2a", 0, 0, 0], ["H", "4e", 0.1018, -0.0012, 0.735], ["H", "4e", 0.2497, 0.2089, 0.2466], ["H", "4e", 0.2693, 0.6732, 0.1377], ["H", "4e", 0.4067, 0.6834, 0.5474], ["C", "4e", 0.0968, 0.0732, 0.8199], ["C", "4e", 0.1766, 0.2185, 0.3838], ["C", "4e", 0.18, 0.1108, 0.4965], ["C", "4e", 0.2552, 0.1272, 0.3325], ["C", "4e", 0.2656, 0.5851, 0.0528], ["C", "4e", 0.3366, 0.56, 0.8912], ["C", "4e", 0.3423, 0.666, 0.0022], ["O", "4e", 0.0216, 0.5362, 0.3515], ["O", "4e", 0.1102, 0.1806, 0.5488], ["Cl", "4e", 0.4326, 0.6796, 0.8275]], "relaxed_in": "r²SCAN+rVV10", "starting_structure": "a measured one from the Crystallography Open Database"}, "ground_state": {"method": "r²SCAN+rVV10", "program": "dft", "energy_above_hull_meV_per_atom": 288}, "notes_on_the_results": {"notes": ["By their coarse meshes of k-points, the list's energies can be several meV off.", "Spins are parallel out to 3.75 Å, and opposed in all of the Cu–Cu pairs at 6.42 Å and in none at 7.49 Å. The spins form alternating (001) layers, 6.0 Å apart.", "This is the lowest state found from nine collinear starts. The list's distances and energies, per Cu, are from rougher runs with fewer k-points, on the structure relaxed from parallel spins. With the full k-points, and relaxed only where that promised a gain, this state lies 1.3 meV per Cu below parallel spins. Relaxing this order promised next to no gain, so its structure is the one to which the parallel start relaxed. The list leaves out further states, from −0.7 up."]}}